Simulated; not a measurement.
{"formula": "SiO2", "space_group": "P3_221", "property": "a dopant's or impurity's charge states, levels and formation energy", "of": {"defect": "P on Si's site"}, "series": ["Guests on Si's site in SiO2 (P3_221)", "P on Si's site in different crystals"], "results": {"r²SCAN": {"method": {"name": "r²SCAN supercell at one k-point, searched from several starting structures in PBEsol, corrected for its size, and set against HSE06's band edges, with the energies of the states that are stable or nearly so from a larger supercell of 162 atoms", "program": "VASP 6.6.1 for the supercells and the alignment of the band edges, and our DFT code for the host's permittivities, gap in HSE06 and competing phases, with our own scripts for the search, the relaxations and the size correction", "known_error": "As it's run here, 16 levels of single donors were 0.12 eV from measured ones on average, or 39% of their mean depth. It gave no value for 4 more, which may be the harder ones. The tests of the method as it's run here weren't blind: the calculation, and our rules for which values count, were refined after results on those cases had been seen, though nothing was fitted to them. With earlier builds and no larger supercell, a blind test missed our pass mark on 20 donors, whose depths were 0.15 eV from measured ones on average (75% of the mean depth). Formation energies were checked only for 8 interstitial 3d metals in Si, and were 0.43 eV (16%) from measured ones on average, and mostly too low.", "formation_energies": "They are VASP's, all raised by 0.07 eV, which is our DFT code's difference from it on single points at a charge of +1, each with its own elements. That is because VASP's PAW files here are lighter."}, "values": {"host_band_gap_in_HSE06_eV": 7.79, "stable_charges": [1, -1], "transition_levels": [{"charges": "+1/-1", "above_valence_band_eV": 5.92, "below_conduction_band_eV": 1.87}], "formation_energy_with_fermi_level_at_valence_band_top_eV": {"+1": -3.66, "0": 2.69, "-1": 8.18}, "formation_energy_with_fermi_level_in_mid_gap_eV": 0.24, "growth_for_these_energies": {"favours_the_defect": "most", "chemical_potentials_from_elements_at_0_K_eV": {"P": 0.0, "Si": -2.63}, "in_equilibrium_with": ["elemental P", "solid Si₅O(PO₄)₆ from the Materials Project"]}, "capture_of_a_carrier": {"charge_before": -1, "captures": "hole", "zero_phonon_line_eV": 5.49, "relaxation_energy_eV": 3.11, "mean_phonon_energy_meV": null, "huang_rhys_factor": null, "classical_barrier_to_nonradiative_capture_eV": null, "emission_peak_if_radiative_eV": 2.38, "emission_width_at_300_K_eV": 1.08}}, "bader_charges": {"method": "Bader's partition of r²SCAN's density in our DFT code, on VASP's structures and spins, in units of e. They are usually much smaller than formal charges.", "by_the_cell's_charge": {"+1": {"guest": 3.98, "atom_that_it_replaces": 3.37, "nearest_neighbours": [{"element": "O", "count": 4, "mean_charge": -1.64, "in_the_perfect_crystal": -1.68}]}, "−1": {"guest": 2.42, "atom_that_it_replaces": 3.37, "nearest_neighbours": [{"element": "O", "count": 3, "mean_charge": -1.64, "in_the_perfect_crystal": -1.68}]}}}, "second_code": {"method": "Our DFT code repeated the stable states in r²SCAN as single points on VASP's structures and spins, with its own PAW files and its own energies of the elements. It then searched each for a lower electronic state, with the spin free and the atoms held. The structures, the band edges, any change in a larger supercell and any hydrogen-like estimate are taken from the first calculation, so those aren't checked.", "levels_above_valence_band": {"(+1/−1)": {"VASP_eV": 5.92, "dft_eV": 5.88, "difference_as_percent_of_the_gap": -0.5}}, "formation_energy_from_the_elements_in_mid_gap": {"VASP_eV": 2.8, "dft_eV": 2.87, "difference_as_percent": 2.4}, "search_by_charge": {"+1": "It found no state more than 0.05 eV lower.", "−1": "It found no state more than 0.05 eV lower."}}, "g0w0": {"method": "Our DFT code ran G₀W₀ from r²SCAN, without spin–orbit coupling, on the host's own cell, with a k-mesh of 3×3×3, and on the defect's closed shells, with the supercell's 72 sites and one k-point. A closed shell's quasiparticle gives the level with the atoms held, and our own code corrects that for the cell's size, taking its charge as a point. VASP's energy of the relaxation that follows is added where an electron leaves, and subtracted where one arrives. A level that takes several electrons at once is the mean of its steps. These levels weren't converged in the cell's size or checked against measurements, and a d or f level can depend strongly on the functional from which G₀W₀ starts.", "host's_gap_eV": 9.7, "levels": {"(+1/−1)": {"r²SCAN's_level_as_percent_of_HSE06's_gap": 76, "G₀W₀'s_level_above_its_valence_band_eV": 7.12, "as_percent_of_its_gap": 73, "steps": [{"from_charge": 1, "to_charge": 0, "G₀W₀'s_level_with_the_atoms_held_eV": 9.28, "r²SCAN's_relaxation_energy_eV": 1.29, "change_in_a_larger_supercell_eV": -0.09}, {"from_charge": -1, "to_charge": 0, "G₀W₀'s_level_with_the_atoms_held_eV": 3.23, "r²SCAN's_relaxation_energy_eV": 3.11}]}}}}, "HSE06": {"method": {"name": "HSE06 supercell at one k-point, with the atoms relaxed from where r²SCAN left them after a search in PBEsol, and corrected for its size, with r²SCAN's changes of energy in a larger supercell of 162 atoms", "program": "Our DFT code, after the semilocal runs in VASP 6.6.1, with our own scripts for the search, the relaxations and the size correction", "known_error": "As it's run here, 19 levels of single donors were 0.10 eV from measured ones on average, or 32% of their mean depth. It gave no value for 1 more, which may be the harder ones. The tests of the method as it's run here weren't blind: the calculation, and our rules for which values count, were refined after results on those cases had been seen, though nothing was fitted to them. With an earlier build of VASP, no larger supercell and the atoms held, a blind test missed our pass mark on 20 donors, whose depths were 0.13 eV from measured ones on average (59% of the mean depth)."}, "values": {"host_band_gap_eV": 7.82, "stable_charges": [1, -1], "transition_levels": [{"charges": "+1/-1", "above_valence_band_eV": 5.88, "below_conduction_band_eV": 1.94}]}}, "DD-RSH-CAM": {"method": {"name": "DD-RSH-CAM supercell at one k-point, with the atoms relaxed from where r²SCAN left them after a search in PBEsol, and corrected for its size, with r²SCAN's changes of energy in a larger supercell of 162 atoms", "program": "Our DFT code, after the semilocal runs in VASP 6.6.1, with our own scripts for the search, the relaxations and the size correction", "known_error": "As it's run here, 20 levels of single donors were 0.15 eV from measured ones on average, or 50% of their mean depth, and mostly too deep. The tests of the method as it's run here weren't blind: the calculation, and our rules for which values count, were refined after results on those cases had been seen, though nothing was fitted to them. With an earlier build of VASP, no larger supercell and the atoms held, a blind test missed our pass mark on 17 donors, whose depths were 0.19 eV from measured ones on average (79% of the mean depth)."}, "values": {"host_band_gap_eV": 10.96, "stable_charges": [1, -1], "transition_levels": [{"charges": "+1/-1", "above_valence_band_eV": 8.22, "below_conduction_band_eV": 2.74}]}}}, "agreement": "The functionals r²SCAN, HSE06 and DD-RSH-CAM agree that this defect can turn positive (a donor level) or negative (an acceptor level), and that it is stable at a charge of +1 and −1. A level counts here however deep it is, and needn't dope the crystal. The one level that can be compared is (+1/−1): r²SCAN, HSE06 and DD-RSH-CAM put it 76%, 75% and 75% of the way up their gaps, and differ by 1% of the gap. These results aren't independent: the hybrids start from r²SCAN's structures and spins, or from each other's, and try no other charge, and r²SCAN takes HSE06's band edges.", "formation_energy_from_the_elements_in_mid_gap": {"about": "The guest comes from its element at 0 K, and any atom that it replaces returns to its own, so no compound limits their chemical potentials. The Fermi level is in the middle of HSE06's gap, and each method has its own lowest charge there. The elements have r²SCAN's structures and magnetic orders in each method, but for weak moments and moves worth under 0.05 eV, and any change that r²SCAN found in a larger supercell is added in each. Unless it's noted otherwise, the r²SCAN and rev-vdW-DF2 values are VASP's, shifted by our DFT code's difference from it on single points in r²SCAN. The HSE06 value comes from the same code and supercells as its levels, with no dispersion forces. The rev-vdW-DF2 value comes from single points in VASP on r²SCAN's structures and spins, at each charge within 0.5 eV of the lowest in r²SCAN. HSE06's and rev-vdW-DF2's formation energies haven't been checked against measurements.", "r²SCAN": {"program": "VASP, shifted towards our DFT code", "charge": 1, "energy_eV": 2.87}, "HSE06": {"program": "our DFT code", "charge": 1, "energy_eV": 2.71, "by_charge_with_fermi_level_at_valence_band_top_eV": {"+1": -1.2, "−1": 10.56}}, "rev-vdW-DF2": {"program": "VASP, shifted towards our DFT code", "charge": 1, "energy_eV": 2.89}, "agreement": {"on_the_sign": "they agree", "spread_eV": 0.18, "spread_as_percent_of_the_mean_size": 6}}, "explaining_quantities": {"about": "These are for the first supercell, and the charges that came out stable, except those whose energy is only an estimate. Each functional relaxes from the last one's structure, and stops once it's predicted to gain under 8 meV more (16 in r²SCAN, after its first step), so distances may be a few hundredths of an Å off its own minimum, or still the last one's. One k-point can split bonds that should be equal, by as much as 6% for a soft centre in a narrow gap, and so a splitting of that size doesn't show a real distortion. A guest's move off its site may be false too. Orbitals are Kohn–Sham ones at the supercell's one k-point, which misses the band edges, and count from that functional's own valence-band top with no correction for the cell's charge, so they aren't transition levels. The nearest atoms needn't all be bonded.", "host_band_edges_on_r²SCAN's_structure_with_the_mean_potentials_aligned": {"r²SCAN": {"valence_band_top_eV": 0.0, "conduction_band_bottom_eV": 6.6}, "HSE06": {"valence_band_top_eV": -0.89, "conduction_band_bottom_eV": 6.9}}, "host_static_permittivity_in_r²SCAN_principal_values": [4.4, 4.4, 4.6], "r²SCAN": {"moments_and_shares": "within VASP's atomic spheres", "nearest_atoms_of_the_replaced_atom_Å": {"O": [1.61, 1.61, 1.62, 1.62]}, "by_charge": {"+1": {"no_atom_moved_in_this_functional": true, "nearest_atoms_Å": {"O": [1.53, 1.53, 1.53, 1.53]}, "guest_off_its_site_Å": 0.05, "largest_move_of_a_host_atom_Å": 0.13, "the_cell's_moment_μB": 0, "highest_filled_orbital": {"eV": -0.11, "percent_on_the_guest": 0}, "lowest_empty_orbital": {"eV": 6.87, "percent_on_the_guest": 4}}, "-1": {"nearest_atoms_Å": {"O": [1.59, 1.62, 1.64, 2.81]}, "guest_off_its_site_Å": 0.24, "largest_move_of_a_host_atom_Å": 1.53, "the_cell's_moment_μB": 0, "highest_filled_orbital": {"eV": 2.2, "percent_on_the_guest": 37}, "lowest_empty_orbital": {"eV": 7.17, "percent_on_the_guest": 3}}}}, "HSE06": {"moments_and_shares": "Hirshfeld's and Voronoi's, in our DFT code", "nearest_atoms_of_the_replaced_atom_Å": {"O": [1.61, 1.61, 1.61, 1.61]}, "by_charge": {"+1": {"nearest_atoms_Å": {"O": [1.52, 1.52, 1.53, 1.53]}, "guest_off_its_site_Å": 0.05, "largest_move_of_a_host_atom_Å": 0.13, "the_cell's_moment_μB": 0, "highest_filled_orbital": {"eV": -0.11, "percent_on_the_guest": 0}, "lowest_empty_orbital": {"eV": 8.11, "percent_on_the_guest": 2}}, "-1": {"nearest_atoms_Å": {"O": [1.59, 1.62, 1.64, 2.81]}, "guest_off_its_site_Å": 0.23, "largest_move_of_a_host_atom_Å": 1.55, "the_cell's_moment_μB": 0, "highest_filled_orbital": {"eV": 2.36, "percent_on_the_guest": 46}, "lowest_empty_orbital": {"eV": 8.38, "percent_on_the_guest": 2}}}}, "DD-RSH-CAM": {"moments_and_shares": "Hirshfeld's and Voronoi's, in our DFT code", "nearest_atoms_of_the_replaced_atom_Å": {"O": [1.59, 1.59, 1.59, 1.59]}, "by_charge": {"+1": {"nearest_atoms_Å": {"O": [1.5, 1.5, 1.5, 1.5]}, "guest_off_its_site_Å": 0.04, "largest_move_of_a_host_atom_Å": 0.13, "the_cell's_moment_μB": 0, "highest_filled_orbital": {"eV": -0.1, "percent_on_the_guest": 0}, "lowest_empty_orbital": {"eV": 11.27, "percent_on_the_guest": 1}}, "-1": {"nearest_atoms_Å": {"O": [1.57, 1.6, 1.61, 2.87]}, "guest_off_its_site_Å": 0.21, "largest_move_of_a_host_atom_Å": 1.65, "the_cell's_moment_μB": 0, "highest_filled_orbital": {"eV": 3.03, "percent_on_the_guest": 53}, "lowest_empty_orbital": {"eV": 11.53, "percent_on_the_guest": 1}}}}}, "structure": {"host": {"relaxed_in": "r²SCAN", "relaxed_by": "our DFT code", "cell": {"a": 4.92, "c": 5.416}, "sites": [["Si", "3a", 0.4689, 0, "2/3"], ["O", "6c", 0.1439, 0.7308, 0.5489]], "starting_structure": "a measured one from the Crystallography Open Database"}, "defect_in_r²SCAN": {"supercell_vectors_Å": [[-4.92, -8.521, 0.0], [-9.839, 0.0, 0.0], [0.0, 0.0, -10.832]], "the_16_nearest_atoms_from_the_guest_by_charge_Å": {"+1": [["O", -0.9, -1.05, -0.64], ["O", -0.9, 1.06, 0.64], ["O", 0.89, -0.63, 1.08], ["O", 0.89, 0.63, -1.07], ["Si", -1.03, -2.24, -1.82], ["Si", 1.42, 2.04, -1.8], ["Si", -1.03, 2.24, 1.83], ["Si", 1.42, -2.04, 1.8], ["O", 0.43, -2.46, -2.42], ["O", 0.44, 2.46, 2.43], ["O", 1.5, -3.13, 0.63], ["O", 1.5, 3.14, -0.63], ["O", -2.07, 1.74, -2.45], ["O", -2.07, -1.74, 2.45], ["O", 0.38, 2.46, -2.93], ["O", 0.38, -2.46, 2.94]], "-1": [["O", 1.09, 0.72, -0.91], ["O", -0.77, 1.21, 0.76], ["O", 0.95, -0.52, 1.23], ["O", -1.31, -2.49, 0.06], ["Si", 1.6, 2.15, -1.48], ["Si", 1.46, -1.88, 1.95], ["Si", -0.9, 2.24, 2.0], ["Si", -1.05, -2.6, -1.54], ["O", 0.47, -2.51, -2.11], ["O", -1.92, 1.83, -2.23], ["O", 1.69, 3.12, -0.23], ["O", 1.67, -3.06, 0.87], ["O", -1.92, -1.68, -2.59], ["O", 0.51, 2.49, 2.72], ["O", 0.54, 2.67, -2.62], ["O", -2.09, -1.68, 2.72]]}}}, "notes": {"on all the methods": ["Charges from +1 to −1 were calculated, in a supercell of 72 atoms whose images lie 9.8 Å apart. There, at one mean-value k-point, away from Γ, VASP relaxed 43 defect structures with PBEsol, and then, with r²SCAN, the best at each charge that the defect held. A relaxation stops, often at its first step in the second functional, once it is predicted to gain under 4 meV more in the first or 8 meV in the second (16 after its first step), and that gain is counted. One that runs out of steps may have up to 50 meV left. The size correction (after Kumagai and Oba) uses a static permittivity of 4.4 to 4.6 by axis. Of the structures in PBEsol, 28 began from random distortions, at charges of +1, 0 and −1, and one of these came to no usable end. Where PBEsol left other forms near the best there, the lowest few were relaxed in r²SCAN too. Last, two in PBEsol began from the best structure of a nearby charge. That stage, with its finds carried to nearby charges, lowered the first supercell's own state by 0.37 eV at −1.", "Only the nearest neighbours are listed, so longer bonds may be left out.", "Every value leaves out spin–orbit coupling, which in r²SCAN hardly changes the host's gap.", "The host was relaxed with its symmetry kept. On a coarser k-mesh that both codes took, VASP's gap with the supercell's PAW files differs from our DFT code's in HSE06 by −0.005 eV (−0.1%), and in DD-RSH-CAM by −0.001 eV (+0.0%).", "DD-RSH-CAM's share of exact exchange comes from the electronic permittivity in r²SCAN, and wasn't made self-consistent. Fitted to the screening in the random-phase approximation on r²SCAN's bands, its inverse range is 1.42 Å⁻¹.", "The search can still miss a lower structure. In 91 settled defects of a random sample, twelve further random starting structures at each charge that they held lowered the least energy at some Fermi level by over 0.1 eV in 11, in r²SCAN's first supercell. The median of those falls was 0.4 eV (17% of the gap), and the largest 1.9 eV. Counting unstable charges too, 27 of 424 states fell by over 0.1 eV. This record's values include no such further random structures.", "At a charge of −1, the stage with random starts replaced the search's earlier state, for a gain of under 0.5 eV. That earlier state didn't go on to any larger supercell or hybrid, where it could be the lower. ", "To scale any error here, 0.1 eV is 1.3% of this crystal's gap in HSE06. The tests and other runs of ours that the methods' notes cite mostly used earlier builds of the programs."], "on r²SCAN": ["Aligned by the mean electrostatic potential, HSE06's valence-band top lies 0.89 eV below r²SCAN's, and its conduction-band bottom 0.30 eV above r²SCAN's, whose gap is 6.60 eV with the supercell's settings. Unless it is said below, a deep level stays put while those edges move, so its depth changes by that edge's shift.", "With r²SCAN, VASP also relaxed the states that are stable or nearly so in a larger supercell, of 162 atoms whose images lie 13.8 Å apart, and corrected them likewise. That changed their energies by −0.02 eV at +1, −0.10 eV at 0 and −0.10 eV at −1. The results include those changes, while the structures and the relaxation that follows a capture are the first cell's. Any other charge takes the change of the nearest one that was repeated. Counting from the valence-band top, the first cell alone gave (+1/−1) at 5.96 eV.", "The level (+1/−1) takes more than one electron at once (negative U), and there the charge 0 lies 0.43 eV higher.", "At a charge of +1, it has 4 O at 1.53 Å, where Si had 4 O at 1.61 Å. At a charge of −1, it has 3 O at 1.59 to 1.64 Å, where Si had 4 O at 1.61 Å (of which 1 O is now 2.81 Å away), and one O atom has moved 1.5 Å away from the defect's site.", "At a charge of −1 the defect can capture a hole from the valence-band top, which frees 5.49 eV. The atoms then rearrange, by 10.3 amu^½ Å in mass-weighted distance, and give 3.11 eV to phonons, so the emission peaks at 2.38 eV. Of that relaxation, 0.37 eV is the correction for the cell's size, mostly for the ions' polarisation beyond it. The motion and its forces are only those within the cell. An atom moves by 1.5 Å or more, even to the nearest copy of the final structure. Any error in HSE06's gap passes into these energies. This capture is at the level (0/−1), 5.49 eV above the valence-band top and 2.30 eV below the conduction-band bottom. That isn't among the levels above, since the state at a charge of 0 misses being stable by 0.43 eV where it comes nearest. In that state, with one unpaired electron and 91% of the atoms' spin on one P and two O, it has 4 O at 1.58 to 1.69 Å, where Si had 4 O at 1.61 Å. One pair of parabolas doesn't describe so long a move, so the phonons' energy, the Huang–Rhys factor and the barrier can't be trusted. The hole is taken from its band's edge, though by this method it first traps itself in this crystal, by 0.68 eV, which would lower the zero-phonon line by as much. In our tests of an earlier version of this method in GaN, emission peaks were 0.15 to 0.9 eV too low, or 4 to 26% of its gap.", "O₂ is taken as no richer than at 1000 K and 1 bar, and all else is at 0 K. With the Fermi level less than 3.66 eV above the valence-band top its energy is below zero, so it would form until it had pushed the Fermi level back.", "HSE06 often makes so wide a gap too narrow, by a few tenths of an eV or, in the widest, by over 2 eV, so levels may lie further from one edge or both than is given, and one just inside the true gap may be missed. The edges' error also passes into the formation energies of charged states, and of those with a shallow or localised carrier.", "The chemical potentials rest on energies at 0 K in r²SCAN, by our DFT code, of the elements, the host and any competing phases, each relaxed within its symmetry and searched for lower magnetic states in small cells. Those phases were picked from lists of known and predicted crystals by earlier calculations and learned potentials' estimates, so one may have been missed. Unmeasured cells that seem to be only the host with a little of the guest weren't counted."], "on HSE06": ["Our DFT code then relaxed the perfect cell and three of the defect's structures in HSE06, on the same lattice. The perfect cell's atoms moved by up to 0.02 Å, which gained 0.04 eV, and the defect's structures were given the same moves beforehand. The valence-band top and the gap of 7.82 eV are HSE06's by our DFT code for the crystal's own cell, whose atoms were relaxed likewise, but on a k-mesh and with its symmetry kept. That widened the gap by 0.03 eV.", "At each structure's end our DFT code searched for a lower electronic state, with the net spin free. The atoms were held in that search, so it can miss a state that is lower only once they have moved. For the states that count it found none more than 0.03 eV lower.", "With r²SCAN, VASP also relaxed the states that are stable or nearly so in a larger supercell, of 162 atoms whose images lie 13.8 Å apart, and corrected them likewise. That changed their energies by −0.02 eV at +1, −0.10 eV at 0 and −0.10 eV at −1. HSE06 wasn't run in that cell, and its energies at those charges are given the same changes. Any other charge takes the change of the nearest one that was repeated.", "As the Fermi level rises through the gap, the defect's charge goes from +1 to −1. (+1/−1) lies 5.88 eV above the valence-band top and 1.94 eV below the conduction-band bottom. It takes more than one electron at once (negative U), and there the charge 0 lies 0.55 eV higher.", "Counting from the valence-band top, the study from r²SCAN's energies, in HSE06's gap of 7.79 eV on r²SCAN's structure, has (+1/−1) at 5.92 eV.", "At a charge of +1, it has 4 O at 1.52 Å, where Si had 4 O at 1.61 Å. At a charge of −1, it has 3 O at 1.59 to 1.64 Å, where Si had 4 O at 1.61 Å (of which 1 O is now 2.81 Å away), and one O atom has moved 1.6 Å away from the defect's site.", "The defect's own relaxation in HSE06 gained 0.00 eV at +1, 0.01 eV at 0 and 0.02 eV at −1.", "HSE06 often makes so wide a gap too narrow, by a few tenths of an eV or, in the widest, by over 2 eV, so levels may lie further from one edge or both than is given, and one just inside the true gap may be missed."], "on DD-RSH-CAM": ["Our DFT code then relaxed the perfect cell and three of the defect's structures in DD-RSH-CAM, on the same lattice. The perfect cell's atoms moved by up to 0.10 Å, which gained 1.10 eV, and the defect's structures were given the same moves beforehand. The valence-band top and the gap of 10.96 eV are DD-RSH-CAM's by our DFT code for the crystal's own cell, whose atoms were relaxed likewise, but on a k-mesh and with its symmetry kept. That widened the gap by 0.13 eV. DD-RSH-CAM's share of exact exchange falls from 100% at short range to 42% at long range, which is the inverse of the crystal's electronic permittivity, and is half way between at 0.3 Å.", "At each structure's end our DFT code searched for a lower electronic state, with the net spin free. The atoms were held in that search, so it can miss a state that is lower only once they have moved. For the states that count it found none more than 0.03 eV lower.", "With r²SCAN, VASP also relaxed the states that are stable or nearly so in a larger supercell, of 162 atoms whose images lie 13.8 Å apart, and corrected them likewise. That changed their energies by −0.02 eV at +1, −0.10 eV at 0 and −0.10 eV at −1. DD-RSH-CAM wasn't run in that cell, and its energies at those charges are given the same changes. Any other charge takes the change of the nearest one that was repeated.", "As the Fermi level rises through the gap, the defect's charge goes from +1 to −1. (+1/−1) lies 8.22 eV above the valence-band top and 2.74 eV below the conduction-band bottom. It takes more than one electron at once (negative U), and there the charge 0 lies 0.60 eV higher.", "Counting from the valence-band top, the study from r²SCAN's energies, in HSE06's gap of 7.8 eV, has (+1/−1) at 5.92 eV. That puts (+1/−1) 1.87 eV below HSE06's conduction-band bottom.", "At a charge of +1, it has 4 O at 1.50 Å, where Si had 4 O at 1.59 Å. At a charge of −1, it has 3 O at 1.57 to 1.61 Å, where Si had 4 O at 1.59 Å (of which 1 O is now 2.87 Å away), and one O atom has moved 1.7 Å away from the defect's site.", "The defect's own relaxation in DD-RSH-CAM gained 0.02 eV at +1, 0.08 eV at 0 and 0.28 eV at −1.", "In our tests on oxides of Zn, Cd or main-group metals, DD-RSH-CAM's gap was usually wider than the measured one, in nine of them by 0.7 eV on average. So this gap may be too wide, and levels may lie nearer one edge or both than is given."]}, "run_times": ["HSE06 single point, with a search for lower states, in our DFT code (72 atoms): 142 s on 8 vCPUs (AMD EPYC).", "HSE06 relaxation, with a search for lower states, in our DFT code (72 atoms): 133 s on 8 vCPUs (AMD EPYC).", "HSE06 band edges of the host in our DFT code (9 atoms): 10 s on 16 vCPUs (AMD EPYC).", "HSE06 relaxation of the host's own cell in our DFT code (9 atoms): 19 s on 8 vCPUs (AMD EPYC).", "HSE06 band edges of the host in our DFT code (9 atoms): 29 s on 8 vCPUs (Intel Xeon).", "HSE06 relaxation, with a search for lower states, in our DFT code, 2 runs (72 atoms): 17 to 22 s each on one H200.", "HSE06 relaxation, with a search for lower states, in our DFT code (72 atoms): 22 s on one H100.", "DD-RSH-CAM single point, with a search for lower states, in our DFT code (72 atoms): 212 s on 8 vCPUs (AMD EPYC).", "DD-RSH-CAM relaxation, with a search for lower states, in our DFT code (72 atoms): 233 s on 8 vCPUs (AMD EPYC).", "DD-RSH-CAM band edges of the host in our DFT code (9 atoms): 22 s on 16 vCPUs (AMD EPYC).", "DD-RSH-CAM relaxation of the host's own cell in our DFT code (9 atoms): 56 s on 8 vCPUs (AMD EPYC).", "DD-RSH-CAM band edges of the host in our DFT code (9 atoms): 30 s on 8 vCPUs (AMD EPYC).", "DD-RSH-CAM relaxation, with a search for lower states, in our DFT code, 2 runs (72 atoms): 18 to 33 s each on one H200.", "DD-RSH-CAM relaxation, with a search for lower states, in our DFT code (72 atoms): 34 s on one H100.", "HSE06 single point of a reference in our DFT code, 2 runs (2 to 4 atoms): 11 to 20 s each on 8 vCPUs (AMD EPYC).", "r²SCAN single point, with a search for lower states, in our DFT code, 3 runs (72 atoms): 26 to 47 s each on 8 vCPUs (AMD EPYC).", "r²SCAN single point of a reference in our DFT code, 2 runs (2 to 4 atoms): 3 s each on 8 vCPUs (AMD EPYC).", "G₀W₀ of the host in our DFT code (9 atoms): 6 s on 16 vCPUs (AMD EPYC).", "G₀W₀ of a doped supercell in our DFT code, 2 runs (72 atoms): 55 to 56 s each on 16 vCPUs (AMD EPYC)."]}